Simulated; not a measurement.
{"step": "Al(N(CH3)2)Br2* → Al(N(CH3)2)Br* + Br*", "face": "γ-TiAl(110)", "about": "Part of a network of reactions for the thermal atomic layer deposition of TiAl on itself. The slab was cut from the crystal at rev-vdW-DF2's lattice (a = 2.808, c = 4.064 Å), and is 8.4 Å thick, with its lowest 57% of atoms held and Al outermost. Its indices are those of the usual four-atom cell, whose a is √2 times that one. In rev-vdW-DF2 it had the lowest surface energy, by only 1 to 3%, of 8 endings of 5 low-index faces that aren't polar, each in its smallest cell, at chemical potentials midway between those of the film's equilibria with its two neighbouring solids. In rev-vdW-DF2's tests of this slab with Cl, CO and an adatom, a finer k-mesh than the energies' moved an energy of adsorption by up to 0.02 eV (1.3%), a wider cell (where the site was the same) by 0.02 eV (1.4%), and more held layers by 0.09 eV (6.0%), where the percentages are of those energies' mean size. The film is taken to be this form of the crystal, though it may grow in another, or be amorphous. The clean slab has no moment in rev-vdW-DF2, but r²SCAN+rVV10 has a magnetic state that is 5 meV an atom lower, which isn't used.", "method": "Plane-wave PAW DFT in our DFT code. rev-vdW-DF2 made the structures and vibrations, from starts that learned potentials proposed, and r²SCAN+rVV10, optB88-vdW and RPBE are single points on those structures. optB88-vdW is close kin to rev-vdW-DF2, so their agreement shows little, and RPBE has no dispersion, so it binds large fragments too weakly. A star marks what is adsorbed. Each fragment is alone in its cell on a clean face, where a film that grows is crowded and rough. Energies are electronic, with no zero-point energy unless they say so. The slab is Al48Ti36, with its lowest 48 atoms held, in a cell of 1.37 nm² by 25 Å, with a dipole correction. Its k-mesh is 2×2 shifted for structures and 3×3 for energies, which are extrapolated from a Gaussian smearing of 0.2 eV. Each energy had a search for lower electronic states. rev-vdW-DF2's also tested for a magnet, and the other methods have spin only where it found one. Wavenumbers are with the slab held still, so by the reduced mass the stretch of a bond to one of its atoms is too low, by up to about half where that atom is much the lighter. Reactants and products are each at their lowest found, and apart, from runs that aren't among those timed here. Free molecules and solids were relaxed in rev-vdW-DF2 too, in cells and meshes of their own, and each method has one cutoff for them and the slab. Atoms count as bonded within 1.22 times the sum of their covalent radii plus 0.1 Å, and hollows of different stacking aren't told apart.", "search": "The learned potential PET-MAD began 18 scans and 40 guesses with the bonds half made, and refined the lowest, which it also tried at 24 other places. Another learned potential climbed from 32 copies of the lowest tops. DFT tried 4 of the lowest paths, and a lower one may exist. Moves between sites and conformers are taken to be faster than the step. One calculator jumped between all these structures, which is the likely cause of any warning on its trajectory's energy.", "known_errors": ["Against 15 barriers of small molecules on Ru, Rh, Ir and NiAl, derived from measurements (three are those of functionals that match molecular beams, one of them RPBE), the mean absolute error was 0.41 eV (46% of the mean size) in rev-vdW-DF2, 0.50 (55%) in r²SCAN+rVV10, 0.35 (39%) in optB88-vdW and 0.16 (18%) in RPBE. On average rev-vdW-DF2 put the 7 from the gas 0.56 eV (77%) too low, the 5 splittings on the surface 0.29 eV (31%) too low and the 3 recombinations 0.28 eV (22%) too high. In rev-vdW-DF2, 29 differences between them of over 0.2 eV (0.87 on average) were 58% off, and 86% had the right sign. So rev-vdW-DF2 missed our pass mark (0.2 eV and 25%, with differences under 50% off and 85% right in sign). RPBE met it. Trends between faces are barely tested. No measured case had a halogen, a precursor or a large ligand, or was on Mo or a silicide.", "In all 26 whole reactions that were checked against tabulated enthalpies (of metal halides, carbonyls and RuO₄), all four methods put the way from the gaseous precursor to the film too far uphill, by a mean 1.6 to 1.9 eV a molecule (47% to 57% of the mean size). Their spread doesn't show this error, and how it's shared among the steps is unknown.", "A random 162 steps were searched again on PET-MAD alone, about three times as hard and from another seed. In rev-vdW-DF2 its top was over 0.1 eV lower (about 14% of a typical barrier) in 24, and that much higher in 11. Only 10 of the lower ones were converged saddles that lead to the products, and those were at most 0.5 eV lower.", "As a test of the program alone, VASP made r²SCAN+rVV10 single points on the same structures for 1099 steps of smaller fragments without spin. Its barriers differed from our DFT code's by a mean 0.004 eV (0.6% of their mean size), and by at most 0.03."], "outcome": "The top is a saddle that was converged on DFT's forces, with a negative curvature along its mode. DFT relaxations from its two sides gave the structures before and after it. Those could stop at 0.05 eV/Å, so either may be a shelf and no true minimum.", "top_above_the_reactants_eV": {"rev-vdW-DF2": 0.15, "r²SCAN+rVV10": 0.2, "optB88-vdW": 0.15, "RPBE": 0.14, "range": "0.06 eV, 38% of their mean size (0.05 eV without RPBE)"}, "top_above_the_free_molecule_eV": {"rev-vdW-DF2": -2.36, "r²SCAN+rVV10": -2.47, "optB88-vdW": -2.38, "RPBE": -1.21, "range": "1.26 eV, 60% of their mean size (0.11 eV without RPBE)", "signs": "agree"}, "reaction_energy_eV": {"rev-vdW-DF2": 0.1, "r²SCAN+rVV10": 0.14, "optB88-vdW": 0.12, "RPBE": 0.01, "range": "0.13 eV, of values near zero (0.04 eV without RPBE)", "signs": "too near zero to tell"}, "rates": {"about": "By transition-state theory, at kT/h over the highest in free energy of the top and the two sides, with no tunnelling, diffusion or count of equivalent paths. Where two fragments meet, a constant is per site, and is to be multiplied by both coverages. The adsorbate's atoms vibrate harmonically on a rigid slab, with imaginary modes and those under 50 cm⁻¹ raised to that, which understates the entropy of what is loosely bound.", "°C": [200, 300, 400], "forward": {"rev-vdW-DF2_zero_point_change_to_the_top_eV": -0.01, "rev-vdW-DF2_prefactor_over_the_top_at_300_°C_per_s": "3.2e+12", "log10_rate_constant_per_s": {"rev-vdW-DF2": [11.0, 11.3, 11.5], "r²SCAN+rVV10": [10.5, 10.8, 11.1], "optB88-vdW": [11.0, 11.3, 11.5], "RPBE": [11.1, 11.4, 11.6], "range": [0.6, 0.6, 0.5], "range_without_RPBE": [0.5, 0.5, 0.4]}}, "backward": {"rev-vdW-DF2_zero_point_change_to_the_top_eV": 0.0, "rev-vdW-DF2_prefactor_over_the_top_at_300_°C_per_s": "1.1e+12", "log10_rate_constant_per_s": {"rev-vdW-DF2": [11.5, 11.6, 11.7], "r²SCAN+rVV10": [11.4, 11.5, 11.6], "optB88-vdW": [11.7, 11.7, 11.8], "RPBE": [10.6, 10.9, 11.0], "range": [1.1, 0.8, 0.8], "range_without_RPBE": [0.3, 0.2, 0.2]}}, "from_the_gas": {"about": "Of an ideal gas that is trapped at every collision, and then either leaves or takes this step, on 15 sites a nm².", "collisions_per_site_and_s_at_10_Pa": [5300.0, 4800.0, 4500.0], "log10_chance_per_collision": {"rev-vdW-DF2": [0.0, 0.0, 0.0], "r²SCAN+rVV10": [0.0, 0.0, 0.0], "optB88-vdW": [0.0, 0.0, 0.0], "RPBE": [0.0, 0.0, 0.0], "range": [0.0, 0.0, 0.0], "range_without_RPBE": [0.0, 0.0, 0.0]}}}, "in_rev-vdW-DF2": {"apart": {"Al(N(CH3)2)Br2*": "Al to 4 Al and 1 Ti; Br to 1 Al; N to 1 Al", "Al(N(CH3)2)Br*": "Al to 4 Al and 1 Ti; N to 1 Al", "Br*": "Br to 2 Al"}, "along_the_path": {"before": {"eV_against_the_top_on_the_structures_mesh": -0.14, "parting_Al1–Br3_Å": 2.56, "bonded": "Al to 4 Al and 1 Ti; Br to 1 Al; N to 1 Al"}, "top": {"eV_against_the_top_on_the_structures_mesh": 0.0, "parting_Al1–Br3_Å": 3.38, "bonded": "Al to 4 Al and 1 Ti; Br to 1 Al; N to 1 Al"}, "after": {"eV_against_the_top_on_the_structures_mesh": -0.05, "parting_Al1–Br3_Å": 3.77, "bonded": "Al to 4 Al and 1 Ti; Br to 2 Al; N to 1 Al"}}, "at_the_top": {"bonds_to_the_slab_Å": {"Al1–Ti(s)": [2.63], "Al1–Al(s)": [2.72, 2.86, 2.88, 2.98], "Br3–Al(s)": [2.46], "N8–Al(s)": [2.04]}, "own_bonds_Å": {"Al1–Br2": 2.35, "Al1–N8": 1.97, "C4–N8": 1.48, "N8–C9": 1.48}, "bader_charge_e": -1.39, "bader_charges_e": {"Al1": 1.04, "Br2": -0.78, "Br3": -0.76, "C4": 0.29, "N8": -1.52, "C9": 0.29}, "work_function_eV": {"clean": 4.29, "with_it": 4.45}, "d_band_centre_of_the_bonded_atoms_when_clean_eV": 1.13, "largest_move_of_a_slab_atom_Å": 0.24, "wavenumbers_cm-1": "30i 34 37 53 84 105 126 138 152 189 198 233 271 288 349 371 447 504 882 1016 1074 1089 1136 1204 1385 1412 1414 1433 1434 1451 2896 2898 2960 2963 2975 3010", "structure_Å": "Al1 0.00 0.00 1.37; Br2 0.91 -1.36 3.06; Br3 2.36 2.18 2.42; C4 -2.43 0.24 2.94; H5 -3.37 0.79 3.11; H6 -2.68 -0.70 2.43; H7 -1.98 -0.01 3.92; N8 -1.49 1.04 2.12; C9 -1.18 2.29 2.86; H10 -2.12 2.85 3.05; H11 -0.50 2.92 2.29; H12 -0.71 2.06 3.83; Ti(s) 0.12 -0.11 -1.25; Al(s) 2.18 -1.54 0.04; Al(s) -1.97 -1.53 -0.07; Al(s) 2.24 1.28 0.13; Al(s) -2.07 1.32 0.19"}}, "notes": ["No barrier was sought between the gas and its adsorbed state."], "run_times": ["a search for a fragment's poses with the learned potential PET-MAD (96 atoms): 1,025 s on 16 vCPUs (Intel Xeon).", "a search for a step's saddles with the learned potential PET-MAD (96 atoms): 589 s on 16 vCPUs (AMD EPYC).", "rev-vdW-DF2 search for a saddle and its ends in our DFT code, with the learned potential PET-MAD choosing the steps, 2 runs (96 atoms): 441 to 586 s each on 16 vCPUs (AMD EPYC, Intel Xeon).", "rev-vdW-DF2 relaxation of a slab in our DFT code (84 atoms): 24 s on 16 vCPUs (AMD EPYC).", "rev-vdW-DF2 single point on a slab in our DFT code, with a search for lower electronic states, 3 runs (84 to 96 atoms): 22 to 771 s each on 16 vCPUs (AMD EPYC, Intel Xeon).", "r²SCAN+rVV10 single point on a slab in our DFT code, with a search for lower electronic states, 2 runs (84 to 96 atoms): 85 to 234 s each on 16 vCPUs (AMD EPYC, Intel Xeon).", "optB88-vdW single point on a slab in our DFT code, with a search for lower electronic states, 2 runs (84 to 96 atoms): 35 to 59 s each on 16 vCPUs (AMD EPYC).", "RPBE single point on a slab in our DFT code, with a search for lower electronic states, 2 runs (84 to 96 atoms): 26 to 33 s each on 16 vCPUs (AMD EPYC).", "searches for saddles and their ends with a learned potential, and not DFT (96 atoms): 34 s on one shared H100.", "rev-vdW-DF2 force constants of an adsorbate by finite differences in our DFT code, 2 runs (96 atoms): 771 to 1,127 s each on 16 vCPUs (Intel Xeon)."]}